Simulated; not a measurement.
{"formula": "NdTbH2I4", "space_group": "P-6m2", "property": "orbital make-up of the electronic states", "method": {"name": "r²SCAN+rVV10, with Löwdin's projections of the states", "program": "our DFT code", "known_error": "In our tests on 61 crystals, our DFT code and VASP agreed within 0.05 eV on a centre and 1 point on a share nine times in ten, but another choice of orbitals often changes a share by 10 to 60% of itself, and typically moves a centre by 0.1 eV, or by 0.3 for an early metal's d and 0.7 for a metal's p."}, "notes": ["Our DFT code projects the states on free atoms' orbitals, made orthogonal by Löwdin's method, and our own script averages over energy, so counts and shares are approximate.", "A shell's centre is the mean energy of the middle 80% of its filled states, over all its element's atoms, and its marks are the means around their 10% and 90% points. Its count includes its share of the bonds, so a formally empty shell has one too.", "The shares of the highest filled and the lowest empty state are means over any states that are degenerate with them. Those within 0.3 eV can differ, since a flatter band nearby can outweigh that state.", "The rest of the states lies in shells that aren't named, such as most elements' outer s, or in no orbital, as between the atoms. Most metals' empty p shells aren't projected on, so their neighbours' counts and shares take in part of that weight.", "The d shells of Nd and Tb are wide enough to take in part of the neighbours' states, so their weight in the filled states can be too high.", "These states are calculated without spin–orbit coupling, which would split I 5p.", "The remaining notes are on the crystal's structure and ground state.", "Nd and Tb are calculated as trivalent, with their 4f electrons held in the core, so those moments and levels are left out. Their PAW files are pslibrary's, regenerated with an added f projector that was set by agreement with VASP.", "The gap in r²SCAN+rVV10 is usually too narrow, but the 4f levels that are left out, above all Pr's and Tb's, can really lie inside a wide gap, and make the real one narrower still.", "With spin–orbit coupling a gap in r²SCAN+rVV10 is usually too narrow, so it needn't be nearer the real one than the gap without.", "The ground state's values with spin–orbit coupling are our DFT code's without it, plus the changes that VASP finds in r²SCAN, since our DFT code can't add it with our PAW files that hold 4f electrons in the core."], "caution": "The crystal's structure or ground state is in some doubt; see the notes after the results.", "values": {"filled_shells": {"Nd 5d": {"electrons_per_atom": 2.0, "centre_eV": null, "lower_mark_eV": null, "upper_mark_eV": -0.9}, "Tb 5d": {"electrons_per_atom": 2.0, "centre_eV": null, "lower_mark_eV": null, "upper_mark_eV": -0.8}, "H 1s": {"electrons_per_atom": 1.2, "centre_eV": -2.44, "lower_mark_eV": -4.0, "upper_mark_eV": -0.7}, "I 5p": {"electrons_per_atom": 5.2, "centre_eV": -1.84, "lower_mark_eV": -3.3, "upper_mark_eV": -0.8}}, "shares_within_0.3_eV_of_the_valence_band_top_percent": {"I 5p": 60, "H 1s": 26, "Tb 5d": 11, "Nd 5d": 1, "the rest": 1}, "shares_within_0.3_eV_of_the_conduction_band_bottom_percent": {"Nd 5d": 61, "I 5p": 18, "Tb 5d": 11, "H 1s": 1, "the rest": 8}, "shares_of_the_highest_filled_state_percent": {"I 5p": 60, "H 1s": 31, "Tb 5d": 5, "Nd 5d": 2, "the rest": 2}, "shares_of_the_lowest_empty_state_percent": {"Nd 5d": 55, "I 5p": 18, "Tb 5d": 17, "the rest": 10}}, "structure": {"cell": {"a": 4.051, "c": 15.491}, "sites": [["Nd", "1a", 0, 0, 0], ["Tb", "1b", 0, 0, 0.5], ["H", "1c", "1/3", "2/3", 0], ["H", "1f", "2/3", "1/3", 0.5], ["I", "2h", "1/3", "2/3", 0.365], ["I", "2i", "2/3", "1/3", 0.1409]], "relaxed_in": "r²SCAN+rVV10", "starting_structure": "a calculated one from the Open Quantum Materials Database"}, "ground_state": {"method": "r²SCAN+rVV10", "program": "our DFT code", "energy_above_hull_meV_per_atom": 4, "magnetic_order_without_4f_moments": "none"}, "notes_on_the_results": {"notes": ["Part of Nd 5d lies far down, among the s bands, which pull its lower mark down to −7.5 eV, and can pull its centre too, which comes out at −2.24 eV, so neither is given as a value.", "Part of Tb 5d lies far down, among the s bands, which pull its lower mark down to −8.1 eV, and can pull its centre too, which comes out at −2.23 eV, so neither is given as a value.", "Energies are from the valence-band top, and states are counted down to −12 eV, or −17 for Nd 5d, Tb 5d and I 5p. A shell may have gaps between its marks, so its centre is a mean and needn't be a level. Weight in a distant band can pull a mark far out, and the centre too.", "The remaining notes are on the crystal's structure and ground state.", "The ground state's band edges weren't searched for again with spin–orbit coupling, so its gap with that may be too wide."]}, "run_times": {"this_property": ["Our DFT code, r²SCAN+rVV10 single point with density of states (8 atoms, 147 k-points, 1,024-point k-mesh for the density of states): 24 s on 16 vCPUs (Intel Xeon)."]}}